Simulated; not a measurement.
{"step": "AlH2* → AlH* + H*", "face": "Rh(111)", "about": "Part of a network of reactions for the thermal atomic layer deposition of Rh on itself. The slab was cut from the crystal at rev-vdW-DF2's lattice (a = 3.811 Å), and is 6.6 Å thick, with its lowest 50% of atoms held. In rev-vdW-DF2's tests of this slab with Cl, CO and an adatom, a finer k-mesh than the energies' moved an energy of adsorption by up to 0.01 eV (0.6%), a wider cell (where the site was the same) by 0.04 eV (2.1%), and more held layers by 0.06 eV (3.0%), where the percentages are of those energies' mean size. The clean slab has no moment in rev-vdW-DF2, but r²SCAN+rVV10 has a magnetic state that is 3 meV an atom lower, which isn't used.", "method": "Plane-wave PAW DFT in our DFT code. rev-vdW-DF2 made the structures and vibrations, from starts that learned potentials proposed, and r²SCAN+rVV10, optB88-vdW and RPBE are single points on those structures. optB88-vdW is close kin to rev-vdW-DF2, so their agreement shows little, and RPBE has no dispersion, so it binds large fragments too weakly. A star marks what is adsorbed. Each fragment is alone in its cell on a clean face, where a film that grows is crowded and rough. Energies are electronic, with no zero-point energy unless they say so. The slab is Rh64, with its lowest 32 atoms held, in a cell of 1.01 nm² by 22.5 Å, with a dipole correction. Its k-mesh is 2×2 shifted for structures and 3×3 shifted for energies, which are extrapolated from a Gaussian smearing of 0.2 eV. Each energy had a search for lower electronic states. rev-vdW-DF2's also tested for a magnet, and the other methods have spin only where it found one. Wavenumbers are with the slab held still, so by the reduced mass the stretch of a bond to one of its atoms is too low, by up to about half where that atom is much the lighter. Reactants and products are each at their lowest found, and apart, from runs that aren't among those timed here. Atoms count as bonded within 1.22 times the sum of their covalent radii plus 0.1 Å, and hollows of different stacking aren't told apart.", "search": "The learned potential PET-MAD began 18 scans and 40 guesses with the bonds half made, and refined the lowest, which it also tried at 24 other places. Another learned potential climbed from 32 copies of the lowest tops. DFT tried 3 of the lowest paths, and a lower one may exist. Moves between sites and conformers are taken to be faster than the step. One calculator jumped between all these structures, which is the likely cause of any warning on its trajectory's energy.", "known_errors": ["Against 15 barriers of small molecules on Ru, Rh, Ir and NiAl, derived from measurements (three are those of functionals that match molecular beams, one of them RPBE), the mean absolute error was 0.41 eV (46% of the mean size) in rev-vdW-DF2, 0.50 (55%) in r²SCAN+rVV10, 0.35 (39%) in optB88-vdW and 0.16 (18%) in RPBE. On average rev-vdW-DF2 put the 7 from the gas 0.56 eV (77%) too low, the 5 splittings on the surface 0.29 eV (31%) too low and the 3 recombinations 0.28 eV (22%) too high. In rev-vdW-DF2, 29 differences between them of over 0.2 eV (0.87 on average) were 58% off, and 86% had the right sign. So rev-vdW-DF2 missed our pass mark (0.2 eV and 25%, with differences under 50% off and 85% right in sign). RPBE met it. Trends between faces are barely tested. No measured case had a halogen, a precursor or a large ligand, or was on Mo or a silicide.", "In all 26 whole reactions that were checked against tabulated enthalpies (of metal halides, carbonyls and RuO₄), all four methods put the way from the gaseous precursor to the film too far uphill, by a mean 1.6 to 1.9 eV a molecule (47% to 57% of the mean size). Their spread doesn't show this error, and how it's shared among the steps is unknown.", "A random 162 steps were searched again on PET-MAD alone, about three times as hard and from another seed. In rev-vdW-DF2 its top was over 0.1 eV lower (about 14% of a typical barrier) in 24, and that much higher in 11. Only 10 of the lower ones were converged saddles that lead to the products, and those were at most 0.5 eV lower.", "As a test of the program alone, VASP made r²SCAN+rVV10 single points on the same structures for 1099 steps of smaller fragments without spin. Its barriers differed from our DFT code's by a mean 0.004 eV (0.6% of their mean size), and by at most 0.03."], "outcome": "The top is a saddle that was converged on DFT's forces, with a negative curvature along its mode. DFT relaxations from its two sides gave the structures before and after it. Those could stop at 0.05 eV/Å, so either may be a shelf and no true minimum. The Al–H distance is already 2.08 Å in the minimum before this saddle, as such a bond is stretched in the reactant too.", "top_above_the_reactants_eV": {"rev-vdW-DF2": 0.03, "r²SCAN+rVV10": 0.04, "optB88-vdW": 0.04, "RPBE": 0.04, "range": "0.01 eV, of values near zero (0.01 eV without RPBE)"}, "reaction_energy_eV": {"rev-vdW-DF2": -0.06, "r²SCAN+rVV10": -0.03, "optB88-vdW": -0.04, "RPBE": -0.03, "range": "0.03 eV, of values near zero (0.03 eV without RPBE)", "signs": "too near zero to tell"}, "rates": {"about": "By transition-state theory, at kT/h over the highest in free energy of the top and the two sides, with no tunnelling, diffusion or count of equivalent paths. Where two fragments meet, a constant is per site, and is to be multiplied by both coverages. The adsorbate's atoms vibrate harmonically on a rigid slab, with imaginary modes and those under 50 cm⁻¹ raised to that, which understates the entropy of what is loosely bound.", "°C": [200, 300, 400], "forward": {"rev-vdW-DF2_zero_point_change_to_the_top_eV": -0.04, "rev-vdW-DF2_prefactor_over_the_top_at_300_°C_per_s": "1.1e+13", "log10_rate_constant_per_s": {"rev-vdW-DF2": [13.0, 13.1, 13.1], "r²SCAN+rVV10": [13.0, 13.0, 13.1], "optB88-vdW": [13.0, 13.0, 13.1], "RPBE": [12.9, 13.0, 13.0], "range": [0.1, 0.1, 0.1], "range_without_RPBE": [0.0, 0.1, 0.0]}}, "backward": {"rev-vdW-DF2_zero_point_change_to_the_top_eV": -0.03, "rev-vdW-DF2_prefactor_over_the_top_at_300_°C_per_s": "1.8e+13", "log10_rate_constant_per_s": {"rev-vdW-DF2": [12.4, 12.7, 12.8], "r²SCAN+rVV10": [12.7, 12.8, 13.0], "optB88-vdW": [12.7, 12.8, 12.9], "RPBE": [12.7, 12.9, 13.0], "range": [0.3, 0.2, 0.2], "range_without_RPBE": [0.3, 0.1, 0.2]}}}, "in_rev-vdW-DF2": {"apart": {"AlH2*": "Al to 3 Rh; H to 1 Rh", "AlH*": "Al to 3 Rh", "H*": "H to 3 Rh"}, "along_the_path": {"before": {"eV_against_the_top_on_the_structures_mesh": -0.02, "parting_Al1–H2_Å": 2.08, "bonded": "Al to 3 Rh; H to 1 Rh"}, "top": {"eV_against_the_top_on_the_structures_mesh": 0.0, "parting_Al1–H2_Å": 2.41, "bonded": "Al to 3 Rh; H to 1 Rh"}, "after": {"eV_against_the_top_on_the_structures_mesh": -0.14, "parting_Al1–H2_Å": 3.27, "bonded": "Al to 3 Rh; H to 3 Rh"}}, "at_the_top": {"bonds_to_the_slab_Å": {"Al1–Rh(s)": [2.43, 2.48, 2.49], "H2–Rh(s)": [1.61]}, "own_bonds_Å": {"Al1–H3": 1.59}, "bader_charge_e": 1.14, "bader_charges_e": {"Al1": 1.93, "H2": -0.12, "H3": -0.67}, "work_function_eV": {"clean": 5.43, "with_it": 5.38}, "d_band_centre_of_the_bonded_atoms_when_clean_eV": -1.77, "largest_move_of_a_slab_atom_Å": 0.11, "wavenumbers_cm-1": "348i 133 160 192 330 404 446 1839 1876", "structure_Å": "Al1 0.00 0.00 1.92; H2 -0.27 2.36 1.50; H3 -0.01 -0.05 3.51; Rh(s) -1.41 -0.81 0.04; Rh(s) 1.37 -0.82 0.03; Rh(s) -0.02 1.60 0.10"}}, "notes_on_the_results": {"doubts": ["AlH2* is 0.18 eV higher in rev-vdW-DF2 in the lowest pose found with no bond past the usual limit."]}, "run_times": ["a search for a fragment's poses with the learned potential PET-MAD (67 atoms): 95 s on 16 vCPUs (AMD EPYC).", "a search for a step's saddles with the learned potential PET-MAD (67 atoms): 365 s on 16 vCPUs (Intel Xeon).", "rev-vdW-DF2 search for a saddle and its ends in our DFT code, with the learned potential PET-MAD choosing the steps, 4 runs (67 atoms): 101 to 641 s each on 16 vCPUs (AMD EPYC, Intel Xeon).", "rev-vdW-DF2 relaxation of a slab in our DFT code (64 atoms): 27 s on 16 vCPUs (AMD EPYC).", "rev-vdW-DF2 single point on a slab in our DFT code, with a search for lower electronic states, 3 runs (64 to 67 atoms): 21 to 265 s each on 16 vCPUs (AMD EPYC).", "r²SCAN+rVV10 single point on a slab in our DFT code, with a search for lower electronic states, 2 runs (64 to 67 atoms): 103 to 139 s each on 16 vCPUs (AMD EPYC).", "optB88-vdW single point on a slab in our DFT code, with a search for lower electronic states, 2 runs (64 to 67 atoms): 43 to 155 s each on 16 vCPUs (AMD EPYC, Intel Xeon).", "RPBE single point on a slab in our DFT code, with a search for lower electronic states, 2 runs (64 to 67 atoms): 26 to 56 s each on 16 vCPUs (AMD EPYC, Intel Xeon).", "searches for saddles and their ends with a learned potential, and not DFT (67 atoms): 25 s on one shared H100.", "rev-vdW-DF2 force constants of an adsorbate by finite differences in our DFT code (67 atoms): 175 s on 16 vCPUs (AMD EPYC)."]}